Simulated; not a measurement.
{"formula": "In14BiSb", "space_group": "Amm2", "property": "plasma frequency and Fermi velocity", "method": {"name": "r²SCAN", "program": "The DFT code and BoltzTraP2 26.3.1", "known_error": "In our tests on 28 metals, its plasma frequencies missed the measured ones by 13% in the median and were mostly too high, most of all in the magnets Fe and FeSn, at 1.7 and 2.6 times the measured."}, "notes": ["BoltzTraP2 interpolated the bands from 11106 irreducible k-points. The sums over the Fermi surface are at 300 K, without spin–orbit coupling. The plasma frequency is Drude's, unscreened. All electrons are taken to have one mean free path λ, which isn't calculated. Correlations that make electrons heavier are left out."], "caution": "The crystal's structure or ground state is in some doubt; see the notes after the results.", "structure": {"cell": {"a": 7.675, "b": 6.436, "c": 17.886}, "sites": [["In", "2a", 0, 0, 0.0047], ["In", "2a", 0, 0, 0.5], ["In", "4c", 0.2495, 0, 0.6311], ["In", "4c", 0.2595, 0, 0.1359], ["In", "4d", 0, 0.2495, 0.2427], ["In", "4e", 0.5, 0.2496, 0.0176], ["In", "8f", 0.2369, 0.2502, 0.3854], ["Bi", "2b", 0.5, 0, 0.7696], ["Sb", "2b", 0.5, 0, 0.2726]], "relaxed_in": "r²SCAN", "starting_structure": "a calculated one from the Alexandria database"}, "values": {"plasma_frequency_eV": 5.74, "rms_fermi_velocity_1e5_m_per_s": 9.15, "resistivity_times_mean_free_path_1e-16_ohm_m2": 14.8, "lowest_plasma_frequency_eV": 5.17, "highest_plasma_frequency_eV": 6.24, "resistivity_times_mean_free_path_along_best_axis_1e-16_ohm_m2": 13.5, "resistivity_times_mean_free_path_along_worst_axis_1e-16_ohm_m2": 18.2}, "ground_state": {"method": "r²SCAN", "program": "dft", "energy_above_hull_meV_per_atom": 68, "magnetic_order": "none"}, "notes_on_the_results": {"notes": ["The plasma frequency is 6.24 eV along a, 5.77 along b and 5.17 along c, with a root mean square of 5.74. On their own k-mesh, these sums have 0.42 states per eV and atom at the Fermi level.", "The resistivity times λ is 13.5 × 10⁻¹⁶ Ω m² along b, 13.6 along a and 18.2 along c, with a harmonic mean of 14.8.", "The remaining notes are on the crystal's structure and ground state.", "The crystal's relaxation moved far from the starting structure."]}, "run_times": {"this_property": ["r²SCAN single point with band energies, 22 runs (16 atoms, 120 k-points): from 18 s (bands at 98 k-points) to 5.7 min (bands at 1,388 k-points) on 16 vCPUs, summing to 53 min.", "BoltzTraP2, band interpolation and Boltzmann transport, 5 runs (16 atoms, 10 bands): from 6 s (40 irreducible k-points) to 24 s (1,458 irreducible k-points) on 4 vCPUs (AMD EPYC), summing to 61 s.", "BoltzTraP2, band interpolation and Boltzmann transport, 2 runs (16 atoms, 10 bands): 68 s (4,023 irreducible k-points) and 8.6 min (11,106 irreducible k-points) on 32 vCPUs (AMD EPYC).", "Together these used 19 vCPU-hours."]}}